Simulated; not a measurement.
{"material": "Fm-3m Cu(100) on I4/m Ti₄O₅(001)", "family": "joints between two conductors", "design": {"substrate": "Ti4O5", "film": "Cu", "fit": 1}, "method": "One abrupt interface between two stoichiometric slabs in vacuum, at 0 K, with the film strained to the substrate. Indices are on the axes of each space group's standard setting. Each crystal was relaxed beforehand in r²SCAN+rVV10 in VASP. The learned potential PET-MAD ranked its faces and endings, and with D3 chose the arrangement, and but for magnetic metals and some other magnets set the film's thinning and inner displacements and each slab's far face, which DFT holds as they are. r²SCAN+rVV10 in our DFT code (PAW, 480 eV, dipole correction) relaxed up to 6 Å on each side of the interface, and the same atoms of each slab alone, for up to three pairs of endings. The values are those of the pair with the highest work of separation less the cost of its two cuts, which is the potential's less what the bare slabs gain in DFT.", "check_against_measurements": {"summary": "The works were compared with published values for 30 pairs. The 6 pairs of solid elements, whose values rest on estimated surface energies, were 0.27 J/m² off (root mean square), but the 24 of a metal on a carbide, nitride or boride, mostly measured as liquid drops and then raised by 28% (the median by which the solid metals' calculated surface energies exceed their liquids' measured surface tensions), were 1.3 J/m² too high on average, and their differences hardly beat predicting none (1.15 against 1.26 J/m²). The work functions of 41 faces, nearly all of elements, were 0.31 eV off, and 0.11 eV too low on average. Works between other compounds, and the distance, are unchecked. About a fifth of the library was added after this comparison: most of its magnets, ordered alloys and semimetals, every crystal of over 24 atoms, and those with Pr, Nd or a noble gas.", "properties": {"work of separation": {"bar": "missed, with an error in a change of 1.18 J/m², against a bar of 0.45 and 1.44 for predicting no change", "least_change_taken_as_resolved": "1.45 J/m²"}, "contact potential": {"bar": "missed, with an error in a change of 0.41 eV, against a bar of 0.30 and 0.82 for predicting no change", "least_change_taken_as_resolved": "0.45 eV"}}}, "warnings": ["Nothing tests how far the two crystals would react in time, or whether this interface could be grown. Other faces, endings or oxygen contents can give very different values."], "substrate": {"formula": "Ti4O5", "space_group": "I4/m", "lattice_lengths_A": [6.59, 6.59, 4.143], "face": "(001)", "cells_in_the_ending": 1, "outer_planes_before_relaxing": "Ti₄O₅, Ti₄O₅ at 2.1 Å", "on_the_relaxed_bare_face": "each element's outermost atom lies at a depth of 0.0 Å for O and 0.3 Å for Ti", "bare_work_function_eV": 2.06}, "film": {"formula": "Cu", "space_group": "Fm-3m", "lattice_lengths_A": [3.569, 3.569, 3.569], "face": "(100)", "cells_in_the_ending": 1, "outer_planes_before_relaxing": "Cu, Cu at 1.8 Å", "note": "The lattice lengths are the unstrained crystal's, and the bare levels the strained film's.", "bare_work_function_eV": 4.6}, "fit": "13 cells of Cu(100) on 2 of Ti₄O₅(001), with [05-1] along [110], in 86.9 Å² and 199 atoms; the film is strained by +2.4% and +2.4% in the plane and −3.6% along its normal", "values": {"work_of_separation_J_per_m2": 1.8, "shortest_distance_across_A": 2.35, "contact_potential_eV": 2.54}, "standard_errors": {}, "definitions": {"work_of_separation_J_per_m2": "The energy to part the interface into two relaxed slabs, with the film still strained.", "shortest_distance_across_A": "The shortest distance between an atom of the substrate and one of the film.", "contact_potential_eV": "The film's work function less the substrate's, on the bare faces that join."}, "search": ["the learned potential PET-MAD, with D3's dispersion, relaxed 32 placings, and has a work of separation of 1.98 J/m² for this one", "Ti₄O₅ ends, before relaxing and in one cell of its face, in Ti₄O₅, Ti₄O₅ at 2.1 Å"], "other_endings": [], "bonding": "shortest distance across 2.35 Å (Cu–O, the film's atom first); contacts within 1.17 times their covalent radii and 0.7 Å of both atoms' shortest: Cu–Ti 23.0 per nm² at 2.47–3.02 Å", "structure": {"cell_A": [[6.59, 6.59, 0.0], [-6.59, 6.59, 0.0], [0.0, 0.0, 36.0]], "symbols": "Ti Ti Ti Ti O O O O O Ti Ti Ti Ti O O O O O Ti Ti Ti Ti O O O O O Ti Ti Ti Ti O O O O O Ti Ti Ti Ti O O O O O Ti Ti Ti Ti O O O O O Ti Ti Ti Ti O O O O O Ti Ti Ti Ti O O O O O Ti Ti Ti Ti O O O O O Ti Ti Ti Ti O O O O O Ti Ti Ti Ti O O O O O Ti Ti Ti Ti O O O O O Cu Cu Cu Cu Cu Cu Cu Cu Cu Cu Cu Cu Cu Cu Cu Cu Cu Cu Cu Cu Cu Cu Cu Cu Cu Cu Cu Cu Cu Cu Cu Cu Cu Cu Cu Cu Cu Cu Cu Cu Cu Cu Cu Cu Cu Cu Cu Cu Cu Cu Cu Cu Cu Cu Cu Cu Cu Cu Cu Cu Cu Cu Cu Cu Cu Cu Cu Cu Cu Cu Cu Cu Cu Cu Cu Cu Cu Cu Cu Cu Cu Cu Cu Cu Cu Cu Cu Cu Cu Cu Cu", "substrate_atoms": 108, "positions_from_the_learned_potential_A": [[-1.4, 10.6, 6.78], [1.37, 2.57, 6.78], [-2.5, 7.86, 6.8], [2.46, 5.3, 6.81], [3.28, 3.29, 6.53], [0.59, 4.48, 6.54], [-0.62, 8.69, 6.55], [4.5, 5.88, 6.54], [-4.53, 7.3, 6.54], [-4.7, 7.16, 8.62], [4.68, 6.03, 8.62], [0.77, 4.71, 8.62], [-0.79, 8.45, 8.63], [6.58, 6.58, 8.71], [-2.79, 7.95, 8.79], [2.76, 5.23, 8.79], [1.23, 2.61, 8.71], [-1.25, 10.57, 8.71], [-1.42, 10.54, 10.8], [1.41, 2.63, 10.8], [-2.56, 8.02, 10.79], [2.55, 5.15, 10.8], [-3.3, 9.88, 10.82], [0.58, 4.58, 10.75], [-0.59, 8.6, 10.75], [4.53, 5.95, 10.76], [-4.54, 7.23, 10.76], [-4.77, 7.31, 12.84], [4.76, 5.87, 12.85], [0.81, 4.76, 12.82], [-0.81, 8.42, 12.83], [6.59, 6.59, 12.82], [-2.82, 7.98, 12.77], [2.81, 5.2, 12.77], [1.24, 2.7, 12.83], [-1.24, 10.48, 12.82], [-1.47, 10.61, 14.89], [1.45, 2.58, 14.89], [-2.57, 7.93, 14.77], [2.59, 5.25, 14.78], [-3.3, 9.88, 14.87], [0.66, 4.52, 14.91], [-0.66, 8.67, 14.91], [4.57, 6.01, 14.92], [-4.56, 7.19, 14.91], [-4.66, 7.33, 16.98], [4.66, 5.86, 16.98], [0.68, 4.69, 17.09], [-0.68, 8.51, 17.1], [-0.0, 0.01, 16.97], [-2.61, 7.81, 16.76], [2.6, 5.39, 16.76], [1.25, 2.68, 16.91], [-1.26, 10.51, 16.91], [-1.4, 4.01, 6.78], [1.37, 9.17, 6.78], [4.1, 7.86, 6.8], [-4.13, 5.3, 6.81], [3.28, 9.88, 6.53], [0.59, 11.07, 6.54], [-0.62, 2.1, 6.55], [-2.09, 5.88, 6.54], [2.06, 7.3, 6.54], [1.89, 7.16, 8.62], [-1.91, 6.03, 8.62], [0.77, 11.3, 8.62], [-0.79, 1.86, 8.63], [-0.01, 6.58, 8.71], [3.8, 7.95, 8.79], [-3.83, 5.23, 8.79], [1.23, 9.2, 8.71], [-1.25, 3.98, 8.71], [-1.42, 3.95, 10.8], [1.41, 9.23, 10.8], [4.03, 8.02, 10.79], [-4.04, 5.15, 10.8], [3.29, 9.88, 10.82], [0.58, 11.17, 10.75], [-0.59, 2.01, 10.75], [-2.06, 5.95, 10.76], [2.05, 7.23, 10.76], [1.89, 7.1, 12.84], [-1.9, 6.09, 12.84], [0.74, 11.24, 12.86], [-0.74, 1.94, 12.86], [-0.0, 6.59, 12.84], [3.9, 7.81, 12.81], [-3.9, 5.38, 12.81], [1.22, 9.15, 12.8], [-1.22, 4.04, 12.8], [-1.41, 3.86, 14.83], [1.4, 9.33, 14.83], [4.07, 8.06, 14.87], [-4.08, 5.14, 14.86], [-3.3, 3.3, 14.82], [0.51, 11.23, 14.94], [-0.52, 1.97, 14.93], [-2.08, 5.87, 14.9], [2.08, 7.32, 14.9], [1.92, 7.27, 17.08], [-1.93, 5.92, 17.09], [0.74, 11.26, 16.97], [-0.75, 1.93, 16.97], [-0.0, 6.6, 16.79], [3.92, 7.85, 16.9], [-3.93, 5.34, 16.9], [1.21, 9.21, 16.78], [-1.21, 3.98, 16.78], [4.05, 6.08, 29.47], [2.53, 7.1, 27.81], [4.05, 6.08, 26.09], [2.53, 7.1, 24.4], [4.05, 6.08, 22.7], [2.53, 7.14, 21.04], [4.02, 6.07, 19.42], [-0.51, 2.53, 29.47], [-2.03, 3.55, 27.81], [-0.51, 2.54, 26.09], [-2.03, 3.55, 24.4], [-0.51, 2.54, 22.7], [-2.09, 3.55, 20.98], [-0.53, 2.57, 19.42], [3.54, 8.62, 29.47], [2.02, 9.63, 27.81], [3.54, 8.62, 26.09], [2.02, 9.63, 24.4], [3.56, 8.62, 22.73], [2.08, 9.64, 20.99], [3.55, 8.56, 19.22], [1.52, 5.58, 29.47], [-0.01, 6.59, 27.81], [1.52, 5.58, 26.09], [-0.0, 6.59, 24.4], [1.54, 5.58, 22.71], [-0.0, 6.59, 21.07], [1.53, 5.61, 19.38], [-1.02, 5.07, 29.47], [-2.54, 6.08, 27.81], [-1.02, 5.07, 26.09], [-2.54, 6.08, 24.4], [-1.02, 5.05, 22.71], [-2.54, 6.05, 21.04], [-0.99, 5.07, 19.38], [-3.55, 4.56, 29.47], [-5.08, 5.58, 27.81], [-3.55, 4.56, 26.09], [-5.07, 5.58, 24.4], [-3.57, 4.56, 22.73], [-5.08, 5.58, 21.0], [-3.56, 4.62, 19.22], [0.5, 10.65, 29.47], [-1.02, 11.66, 27.81], [0.5, 10.65, 26.09], [-1.02, 11.66, 24.4], [0.51, 10.65, 22.7], [-1.02, 11.67, 21.0], [0.52, 10.62, 19.42], [1.01, 8.11, 29.47], [-0.51, 9.12, 27.81], [1.01, 8.11, 26.09], [-0.51, 9.13, 24.4], [1.01, 8.13, 22.71], [-0.55, 9.13, 21.04], [0.98, 8.12, 19.38], [-1.53, 7.6, 29.47], [-3.05, 8.62, 27.81], [-1.53, 7.6, 26.09], [-3.05, 8.62, 24.4], [-1.55, 7.6, 22.71], [-3.05, 8.68, 20.99], [-1.54, 7.58, 19.38], [-4.06, 7.1, 29.47], [1.01, 1.52, 27.81], [-4.06, 7.1, 26.09], [1.01, 1.52, 24.4], [-4.06, 7.1, 22.7], [1.01, 1.51, 21.0], [-4.03, 7.11, 19.41], [6.58, 6.59, 29.47], [5.06, 7.6, 27.81], [6.59, 6.59, 26.09], [5.07, 7.6, 24.4], [6.59, 6.59, 22.71], [5.08, 7.61, 21.0], [6.59, 6.59, 19.19], [-2.03, 10.14, 29.47], [3.04, 4.56, 27.81], [-2.03, 10.14, 26.09], [3.04, 4.56, 24.4], [-2.03, 10.15, 22.73], [3.04, 4.51, 20.98], [-1.97, 10.16, 19.21], [2.02, 3.04, 29.47], [0.5, 4.05, 27.81], [2.02, 3.04, 26.09], [0.5, 4.06, 24.4], [2.02, 3.03, 22.73], [0.54, 4.06, 21.04], [1.97, 3.03, 19.21]], "relaxed_positions_A": [[-1.4, 10.6, 6.78], [1.37, 2.57, 6.78], [-2.5, 7.86, 6.8], [2.46, 5.3, 6.81], [3.28, 3.29, 6.53], [0.59, 4.48, 6.54], [-0.62, 8.69, 6.55], [4.5, 5.88, 6.54], [-4.53, 7.3, 6.54], [-4.7, 7.16, 8.62], [4.68, 6.03, 8.62], [0.77, 4.71, 8.62], [-0.79, 8.45, 8.63], [6.58, 6.58, 8.71], [-2.79, 7.95, 8.79], [2.76, 5.23, 8.79], [1.23, 2.61, 8.71], [-1.25, 10.57, 8.71], [-1.42, 10.54, 10.8], [1.41, 2.63, 10.8], [-2.56, 8.02, 10.79], [2.55, 5.15, 10.8], [-3.3, 9.88, 10.82], [0.58, 4.58, 10.75], [-0.59, 8.6, 10.75], [4.53, 5.95, 10.76], [-4.54, 7.23, 10.76], [-4.72, 7.27, 12.88], [4.72, 5.9, 12.88], [0.74, 4.72, 12.83], [-0.74, 8.45, 12.83], [6.59, 6.59, 12.86], [-2.71, 7.85, 12.81], [2.71, 5.32, 12.82], [1.25, 2.68, 12.82], [-1.26, 10.49, 12.82], [-1.42, 10.59, 14.86], [1.41, 2.58, 14.86], [-2.57, 7.98, 14.85], [2.57, 5.19, 14.86], [-3.3, 9.88, 14.86], [0.63, 4.52, 14.9], [-0.63, 8.65, 14.9], [4.54, 5.96, 14.96], [-4.55, 7.21, 14.96], [-4.68, 7.31, 17.19], [4.68, 5.87, 17.19], [0.67, 4.67, 17.31], [-0.67, 8.5, 17.32], [0.0, -0.01, 17.05], [-2.56, 7.77, 16.79], [2.56, 5.4, 16.8], [1.2, 2.63, 16.84], [-1.21, 10.55, 16.84], [-1.4, 4.01, 6.78], [1.37, 9.17, 6.78], [4.1, 7.86, 6.8], [-4.13, 5.3, 6.81], [3.28, 9.88, 6.53], [0.59, 11.07, 6.54], [-0.62, 2.1, 6.55], [-2.09, 5.88, 6.54], [2.06, 7.3, 6.54], [1.89, 7.16, 8.62], [-1.91, 6.03, 8.62], [0.77, 11.3, 8.62], [-0.79, 1.86, 8.63], [-0.01, 6.58, 8.71], [3.8, 7.95, 8.79], [-3.83, 5.23, 8.79], [1.23, 9.2, 8.71], [-1.25, 3.98, 8.71], [-1.42, 3.95, 10.8], [1.41, 9.23, 10.8], [4.03, 8.02, 10.79], [-4.04, 5.15, 10.8], [3.29, 9.88, 10.82], [0.58, 11.17, 10.75], [-0.59, 2.01, 10.75], [-2.06, 5.95, 10.76], [2.05, 7.23, 10.76], [1.85, 7.29, 12.84], [-1.85, 5.89, 12.84], [0.72, 11.31, 12.86], [-0.73, 1.86, 12.87], [-0.0, 6.59, 12.84], [3.87, 7.86, 12.8], [-3.88, 5.31, 12.81], [1.24, 9.28, 12.82], [-1.25, 3.9, 12.82], [-1.42, 4.0, 14.86], [1.41, 9.16, 14.86], [4.02, 7.98, 14.84], [-4.02, 5.19, 14.84], [-3.3, 3.29, 14.86], [0.62, 11.13, 14.95], [-0.62, 2.04, 14.96], [-2.08, 5.95, 14.9], [2.07, 7.22, 14.9], [1.93, 7.26, 17.33], [-1.93, 5.91, 17.33], [0.72, 11.27, 17.19], [-0.73, 1.9, 17.19], [-0.0, 6.59, 16.95], [3.96, 7.8, 16.85], [-3.96, 5.37, 16.85], [1.19, 9.14, 16.79], [-1.19, 4.03, 16.79], [4.05, 6.08, 29.69], [2.53, 7.09, 28.03], [4.05, 6.08, 26.31], [2.53, 7.09, 24.62], [4.05, 6.08, 22.9], [2.53, 7.12, 21.23], [4.03, 6.09, 19.56], [-0.51, 2.53, 29.69], [-2.03, 3.54, 28.03], [-0.51, 2.53, 26.31], [-2.03, 3.54, 24.62], [-0.51, 2.53, 22.9], [-2.06, 3.54, 21.2], [-0.5, 2.55, 19.56], [3.54, 8.61, 29.69], [2.02, 9.62, 28.03], [3.54, 8.61, 26.31], [2.02, 9.63, 24.62], [3.56, 8.61, 22.92], [2.05, 9.63, 21.2], [3.55, 8.58, 19.47], [1.51, 5.57, 29.69], [-0.01, 6.58, 28.03], [1.52, 5.57, 26.31], [-0.0, 6.58, 24.62], [1.53, 5.57, 22.92], [-0.0, 6.58, 21.26], [1.53, 5.6, 19.56], [-1.02, 5.06, 29.69], [-2.54, 6.08, 28.03], [-1.02, 5.06, 26.31], [-2.54, 6.08, 24.62], [-1.02, 5.05, 22.92], [-2.54, 6.05, 21.23], [-0.99, 5.04, 19.56], [-3.55, 4.56, 29.69], [-5.08, 5.57, 28.03], [-3.55, 4.56, 26.31], [-5.07, 5.57, 24.62], [-3.57, 4.56, 22.92], [-5.09, 5.57, 21.2], [-3.56, 4.59, 19.47], [0.5, 10.64, 29.69], [-1.02, 11.65, 28.03], [0.5, 10.64, 26.31], [-1.02, 11.65, 24.62], [0.5, 10.64, 22.9], [-1.02, 11.67, 21.2], [0.49, 10.62, 19.56], [1.01, 8.1, 29.69], [-0.51, 9.12, 28.03], [1.01, 8.1, 26.31], [-0.51, 9.12, 24.62], [1.01, 8.12, 22.92], [-0.54, 9.12, 21.24], [0.98, 8.12, 19.56], [-1.53, 7.6, 29.69], [-3.05, 8.61, 28.03], [-1.53, 7.6, 26.31], [-3.05, 8.61, 24.62], [-1.54, 7.6, 22.92], [-3.05, 8.64, 21.2], [-1.54, 7.57, 19.56], [-4.06, 7.09, 29.69], [1.01, 1.51, 28.03], [-4.06, 7.09, 26.31], [1.01, 1.51, 24.62], [-4.06, 7.09, 22.9], [1.01, 1.5, 21.2], [-4.04, 7.08, 19.56], [6.58, 6.58, 29.69], [5.06, 7.6, 28.03], [6.59, 6.58, 26.31], [5.06, 7.6, 24.62], [6.59, 6.58, 22.92], [5.08, 7.6, 21.2], [6.59, 6.58, 19.4], [-2.03, 10.13, 29.69], [3.04, 4.55, 28.03], [-2.03, 10.13, 26.31], [3.04, 4.56, 24.62], [-2.03, 10.14, 22.92], [3.04, 4.52, 21.2], [-2.0, 10.14, 19.47], [2.02, 3.03, 29.69], [0.5, 4.05, 28.03], [2.02, 3.04, 26.31], [0.5, 4.05, 24.62], [2.02, 3.02, 22.92], [0.53, 4.05, 21.23], [1.99, 3.02, 19.47]], "largest_force_eV_per_A": 0.06}, "run_times": ["structure search with the learned potential PET-MAD and D3 (199 atoms): 460 s on 16 vCPUs (AMD EPYC).", "r²SCAN+rVV10 relaxation of a slab in our DFT code, 3 runs (91 to 199 atoms): 84 to 1,490 s each on 16 vCPUs (AMD EPYC).", "r²SCAN+rVV10 single point of a slab in our DFT code (199 atoms): 278 s on 60 vCPUs (AMD EPYC).", "r²SCAN+rVV10 single point of a slab in our DFT code, 2 runs (91 to 108 atoms): 79 to 208 s each on 16 vCPUs (AMD EPYC, Intel Xeon)."]}